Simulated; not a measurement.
{"formula": "SrNiRuGa2", "space_group": "I-4m2", "property": "electric field gradients and quadrupole couplings", "method": {"name": "r²SCAN", "program": "our DFT code", "known_error": "In our tests on 74 crystals, 83 quadrupole couplings of various elements lay typically 10% from the measured ones, and within 25% four times in five, though small ones can be far off."}, "notes": ["The gradients are for atoms at rest. Vzz is the tensor's principal value of largest size. A coupling is the size of eQVzz/h, for the isotope's tabulated quadrupole moment Q (Stone, IAEA, INDC(NDS)-0833, 2021).", "The gradient at Ni is less sure than the known error says. In our repeats of gradients over 0.3 × 10²¹ V/m² that passed our other checks, our DFT code's and VASP's sizes differed by over a quarter at 17 of 48 sites of Ni and 12 of 44 of Ir, against 4% of all others."], "caution": "Some of these results are doubtful; see the notes after them.", "values": {"sites": {"Sr": {"Vzz_1e21_V_per_m2": -7.58, "asymmetry": 0.0, "isotope": "87Sr", "quadrupole_coupling_size_MHz": 55.9, "highest_NQR_line_MHz": 9.32}, "Ni": {"Vzz_1e21_V_per_m2": 0.94, "asymmetry": 0.0, "isotope": "61Ni", "quadrupole_coupling_size_MHz": 3.68, "highest_NQR_line_MHz": 1.84}, "Ru": {"Vzz_1e21_V_per_m2": 5.21, "asymmetry": 0.0, "isotope": "101Ru", "quadrupole_coupling_size_MHz": 58.0, "highest_NQR_line_MHz": 17.4}, "Ga": {"Vzz_1e21_V_per_m2": -6.57, "asymmetry": 0.61, "Vzz_axis": "at right angles to c", "isotope": "69Ga", "quadrupole_coupling_size_MHz": 27.2, "highest_NQR_line_MHz": 14.4}}}, "structure": {"cell": {"a": 4.251, "c": 10.388}, "sites": [["Sr", "2a", 0, 0, 0], ["Ni", "2c", 0, 0.5, 0.25], ["Ru", "2d", 0, 0.5, 0.75], ["Ga", "4e", 0, 0, 0.3599]], "relaxed_in": "r²SCAN", "starting_structure": "a calculated one from the Alexandria database"}, "ground_state": {"method": "r²SCAN", "program": "our DFT code", "energy_above_hull_meV_per_atom": 16, "magnetic_order": "none"}, "notes_on_the_results": {"notes": ["By Löwdin's projections, Ga's p orbital along the axis of Vzz holds 0.77 electrons, and the two across it 0.77 each on average. These counts move charge from anions to cations, so they compare only between sites with like neighbours, and to about 0.03 electron. In our tests an imbalance of under 0.2 electron followed the gradient poorly.", "At Sr, Ni and Ru, a coarser mesh of k-points may change the gradient by up to a quarter, or by 0.04 × 10²¹ V/m² where it is small."]}, "run_times": {"this_property": ["Our DFT code, r²SCAN single point with electric field gradients, 2 runs (5 atoms): 29 s (1,944 k-points) and 55 s (4,608 k-points) on 4 vCPUs (AMD EPYC).", "Our DFT code, r²SCAN single point (5 atoms, 972 k-points): 28 s on 4 vCPUs (AMD EPYC).", "Together these used 7.5 vCPU-minutes."]}}